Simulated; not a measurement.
{"formula": "CdSiP2", "space_group": "I-42d", "property": "an insulator's band gap by Slater's half-occupation idea, a semilocal stand-in for GW", "method": {"name": "the DFT-1/2 method, starting from the crystal as relaxed in r²SCAN", "program": "VASP 6.6.1; Quantum ESPRESSO 7.5 for the free atoms' tabulated potentials", "run_in": "PBEsol-1/2", "in_general": "Ferreira, Marques and Teles's method (2008) adds to PBEsol the change in an atom's potential on losing half an electron, cut off to give the widest gap. It is self-consistent, without spin–orbit coupling. Against Tran and Blaha's measured gaps (2017), ours average 0.3 eV too wide for 32 semiconductors (at worst 1.0), and too narrow for five wide-gap oxides (0.5), seven wide-gap halides (1.0), and copper(I) oxide and halides (0.9). Quantum ESPRESSO's atomic code gives that change in the potential, and VASP the levels. Our own scripts trim the change, add it to the PAW data, choose the shells and radii, and find the band edges.", "caveats": ["Its base functional and its rule for d shells were kept here partly because the alternatives overshot measured gaps further, and this crystal may have been among those compared."]}, "caution": "Some of these results are doubtful; see the notes after them.", "structure": {"cell": {"a": 5.696, "c": 10.476}, "sites": [["Cd", "4a", 0, 0, 0], ["Si", "4b", 0, 0, 0.5], ["P", "8d", 0.2963, 0.25, 0.125]], "relaxed_in": "r²SCAN", "starting_structure": "a calculated one from the Open Quantum Materials Database"}, "values": {"band_gap_in_PBEsol-1/2_in_eV": 2.52, "excess_of_the_least_direct_gap_over_the_band_gap_in_PBEsol-1/2_in_eV": 0.01}, "notes_on_the_results": {"notes": ["Band gap in PBEsol-1/2, by VASP, on the structure that r²SCAN gave: 2.52 eV, indirect, from Γ to a point near k = (0.22, 0, 1). The least direct gap is 2.53 eV, at Γ. Here k is in the reciprocal axes of the conventional cell.", "In plain PBEsol, the valence top's projection on the atoms' orbitals is 81% P p. Half an electron was taken from P 3p.", "The radius was scanned on a coarser k-mesh, where plain PBEsol gives a gap of 1.22 eV. With P 3p's potential cut off at 1.69, 1.98 and 2.31 Å, the gap is 2.42, 2.51 and 2.25 eV, so 1.90 Å was taken, at the peak of a curve through those.", "With the correction, Cd 4d holds 13% of the top on that mesh, short of the quarter from which a shell is corrected. Correcting it too would give 2.66 eV there, in place of 2.52. That threshold is only a convention, and a like crystal may fall on its other side.", "With the correction, the projection is 81% P p and 13% Cd d at the valence top, and 22% P d, 20% Si p, 14% Cd p, 13% P s, 13% P p and 10% Si s at the conduction bottom.", "Band gap in r²SCAN itself, by our DFT code in the ground state: 1.60 eV, direct, at Γ."]}, "run_times": {"this_calculation": ["VASP, PBEsol-1/2 ground state and band-edge search, with the coarser runs that choose the correction (8 atoms, 75 k-points): 1.9 min on 16 vCPUs (AMD EPYC)."]}}